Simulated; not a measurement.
{"formula": "CaY2S4", "space_group": "Pnma", "property": "electric field gradients and quadrupole couplings", "method": {"name": "r²SCAN", "program": "dft", "known_error": "In our tests on 74 crystals, 83 quadrupole couplings of various elements lay typically 10% from the measured ones, and within 25% four times in five, though small ones can be far off."}, "notes": ["The gradients are for atoms at rest. Vzz is the tensor's principal value of largest size. A coupling is the size of eQVzz/h, for the isotope's tabulated quadrupole moment Q (Stone, IAEA, INDC(NDS)-0833, 2021). A site's number counts its element's sites in the structure's order.", "The remaining notes are on the crystal's structure and ground state.", "The gap in r²SCAN is typically 20 to 30% too narrow, by our tests."], "caution": "Some of these results are doubtful; see the notes after them.", "structure": {"cell": {"a": 12.997, "b": 3.898, "c": 13.133}, "sites": [["Ca", "4c", 0.1298, 0.25, 0.0819], ["Y", "4c", 0.3541, 0.25, 0.2967], ["Y", "4c", 0.3917, 0.25, 0.9168], ["S", "4c", 0.0288, 0.25, 0.8824], ["S", "4c", 0.2442, 0.25, 0.4744], ["S", "4c", 0.2821, 0.25, 0.737], ["S", "4c", 0.4672, 0.25, 0.1173]], "relaxed_in": "r²SCAN", "starting_structure": "a calculated one from the Materials Project"}, "values": {"sites": {"Ca": {"Vzz_1e21_V_per_m2": -0.74, "asymmetry": 0.87, "isotope": "43Ca", "quadrupole_coupling_size_MHz": 0.727, "highest_NQR_line_MHz": 0.143}, "Y1": {"Vzz_1e21_V_per_m2": 1.36, "asymmetry": 0.79}, "Y2": {"Vzz_1e21_V_per_m2": 3.4, "asymmetry": 0.24}, "S1": {"Vzz_1e21_V_per_m2": -1.3, "asymmetry": 0.46, "Vzz_axis": "towards a neighbouring Ca", "isotope": "33S", "quadrupole_coupling_size_MHz": 2.19, "highest_NQR_line_MHz": 1.13}, "S2": {"Vzz_1e21_V_per_m2": -1.77, "asymmetry": 0.03, "Vzz_axis": "towards a neighbouring Y", "isotope": "33S", "quadrupole_coupling_size_MHz": 2.97, "highest_NQR_line_MHz": 1.49}, "S3": {"Vzz_1e21_V_per_m2": 1.01, "asymmetry": 0.88, "Vzz_axis": "along b", "isotope": "33S", "quadrupole_coupling_size_MHz": 1.7, "highest_NQR_line_MHz": 0.954}, "S4": {"Vzz_1e21_V_per_m2": -1.72, "asymmetry": 0.33, "Vzz_axis": "along b", "isotope": "33S", "quadrupole_coupling_size_MHz": 2.89, "highest_NQR_line_MHz": 1.47}}}, "ground_state": {"method": "r²SCAN", "program": "dft", "energy_above_hull_meV_per_atom": 0, "magnetic_order": "none"}, "notes_on_the_results": {"notes": ["By Löwdin's projections, S1's p orbital along the axis of Vzz holds 1.67 electrons, and the two across it 1.62 each on average; S2's p orbital along the axis of Vzz holds 1.64 electrons, and the two across it 1.61 each on average; S4's p orbital along the axis of Vzz holds 1.64 electrons, and the two across it 1.61 each on average. These counts move charge from anions to cations, so they compare only between sites with like neighbours, and to about 0.03 electron. In our tests an imbalance of under 0.2 electron followed the gradient poorly.", "Where the asymmetry is near 1, Vzz's sign and axis say little.", "The remaining notes are on the crystal's structure and ground state.", "Learned potentials relaxed some other structures of this formula and put them higher, and DFT didn't calculate them, so one may still be lower."]}, "run_times": {"this_property": ["r²SCAN single point with electric field gradients (28 atoms, 56 k-points): 10 s on 16 vCPUs (AMD EPYC).", "r²SCAN single point (28 atoms, 56 k-points): 21 s on 16 vCPUs (AMD EPYC).", "Together these used 8.3 vCPU-minutes."]}}